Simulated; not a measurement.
{"formula": "C11H14O8", "space_group": "P2_1", "property": "electric field gradients and quadrupole couplings", "method": {"name": "r²SCAN+rVV10", "program": "dft", "known_error": "In our tests on 74 crystals, 83 quadrupole couplings of various elements lay typically 10% from the measured ones, and within 25% four times in five, though small ones can be far off."}, "notes": ["The gradients are for atoms at rest. Vzz is the tensor's principal value of largest size. A coupling is the size of eQVzz/h, for the isotope's tabulated quadrupole moment Q (Stone, IAEA, INDC(NDS)-0833, 2021). A site's number counts its element's sites in the structure's order.", "Our tests had no ²H. Where water or a CH₃, NH₃ or NH₄ group turns, a measured coupling is an average, and can be far smaller.", "The remaining notes are on the crystal's structure and ground state.", "In a crystal of molecules, the gap in r²SCAN+rVV10 was typically 35 to 45% narrower than by G₀W₀ in our tests."], "caution": "Some of these results are doubtful; see the notes after them.", "structure": {"cell": {"a": 7.855, "b": 9.958, "c": 7.934, "beta": 100.14}, "sites": [["C", "2a", 0.0206, 0, 0.1036], ["C", "2a", 0.0403, 0.2703, 0.5152], ["C", "2a", 0.1651, 0.7663, 0.3013], ["C", "2a", 0.2247, 0.3929, 0.0496], ["C", "2a", 0.2163, 0.9905, 0.1491], ["C", "2a", 0.2873, 0.8531, 0.2171], ["C", "2a", 0.2967, 0.0073, 0.9859], ["C", "2a", 0.3396, 0.7847, 0.0627], ["C", "2a", 0.4256, 0.053, 0.5622], ["C", "2a", 0.4081, 0.5945, 0.6782], ["C", "2a", 0.4348, 0.032, 0.3763], ["H", "2a", 0.0235, 0.6948, 0.573], ["H", "2a", 0.0972, 0.3476, 0.4459], ["H", "2a", 0.1369, 0.2233, 0.6127], ["H", "2a", 0.2495, 0.3081, 0.1364], ["H", "2a", 0.2707, 0.4867, 0.1114], ["H", "2a", 0.2366, 0.7215, -0.0044], ["H", "2a", 0.2816, 0.3752, 0.9361], ["H", "2a", 0.3095, 0.0063, 0.5924], ["H", "2a", 0.2906, 0.5509, 0.605], ["H", "2a", 0.4242, 0.1601, 0.5904], ["H", "2a", 0.4077, 0.577, 0.8137], ["H", "2a", 0.407, 0.7026, 0.6547], ["H", "2a", 0.4596, 0.7286, 0.0967], ["H", "2a", 0.4608, 0.5088, 0.3586], ["O", "2a", 0.0382, 0.3992, 1.0001], ["O", "2a", 0.0649, 0.5858, 0.8448], ["O", "2a", 0.0845, 0.8403, 0.4022], ["O", "2a", 0.1473, 0.6466, 0.2792], ["O", "2a", 0.2785, 0.0839, 0.2753], ["O", "2a", 0.2995, 0.1092, 0.9056], ["O", "2a", 0.3698, 0.8924, 0.9478], ["O", "2a", 0.4342, 0.8894, 0.3393]], "relaxed_in": "r²SCAN+rVV10", "starting_structure": "a measured one from the Crystallography Open Database"}, "values": {"sites": {"C1": {"Vzz_1e21_V_per_m2": 3.12, "asymmetry": 0.89}, "C2": {"Vzz_1e21_V_per_m2": 5.42, "asymmetry": 0.04}, "C3": {"Vzz_1e21_V_per_m2": 3.25, "asymmetry": 0.96}, "C4": {"Vzz_1e21_V_per_m2": 5.52, "asymmetry": 0.08}, "C5": {"Vzz_1e21_V_per_m2": 2.66, "asymmetry": 0.19}, "C6": {"Vzz_1e21_V_per_m2": 3.1, "asymmetry": 0.21}, "C7": {"Vzz_1e21_V_per_m2": -3.35, "asymmetry": 0.92}, "C8": {"Vzz_1e21_V_per_m2": 5.14, "asymmetry": 0.38}, "C9": {"Vzz_1e21_V_per_m2": 0.81, "asymmetry": 0.32}, "C10": {"Vzz_1e21_V_per_m2": 0.66, "asymmetry": 0.21}, "C11": {"Vzz_1e21_V_per_m2": -4.5, "asymmetry": 0.98}, "H1": {"Vzz_1e21_V_per_m2": 2.71, "asymmetry": 0.09, "isotope": "2H", "quadrupole_coupling_size_MHz": 0.187, "highest_NQR_line_MHz": 0.145}, "H2": {"Vzz_1e21_V_per_m2": 2.8, "asymmetry": 0.09, "isotope": "2H", "quadrupole_coupling_size_MHz": 0.193, "highest_NQR_line_MHz": 0.149}, "H3": {"Vzz_1e21_V_per_m2": 2.72, "asymmetry": 0.1, "isotope": "2H", "quadrupole_coupling_size_MHz": 0.188, "highest_NQR_line_MHz": 0.146}, "H4": {"Vzz_1e21_V_per_m2": 2.74, "asymmetry": 0.1, "isotope": "2H", "quadrupole_coupling_size_MHz": 0.19, "highest_NQR_line_MHz": 0.147}, "H5": {"Vzz_1e21_V_per_m2": 2.75, "asymmetry": 0.09, "isotope": "2H", "quadrupole_coupling_size_MHz": 0.19, "highest_NQR_line_MHz": 0.146}, "H6": {"Vzz_1e21_V_per_m2": 2.57, "asymmetry": 0.07, "isotope": "2H", "quadrupole_coupling_size_MHz": 0.178, "highest_NQR_line_MHz": 0.136}, "H7": {"Vzz_1e21_V_per_m2": 2.78, "asymmetry": 0.11, "isotope": "2H", "quadrupole_coupling_size_MHz": 0.192, "highest_NQR_line_MHz": 0.149}, "H8": {"Vzz_1e21_V_per_m2": 2.82, "asymmetry": 0.02, "isotope": "2H", "quadrupole_coupling_size_MHz": 0.195, "highest_NQR_line_MHz": 0.147}, "H9": {"Vzz_1e21_V_per_m2": 2.81, "asymmetry": 0.03, "isotope": "2H", "quadrupole_coupling_size_MHz": 0.194, "highest_NQR_line_MHz": 0.147}, "H10": {"Vzz_1e21_V_per_m2": 2.78, "asymmetry": 0.02, "isotope": "2H", "quadrupole_coupling_size_MHz": 0.192, "highest_NQR_line_MHz": 0.145}, "H11": {"Vzz_1e21_V_per_m2": 2.83, "asymmetry": 0.04, "isotope": "2H", "quadrupole_coupling_size_MHz": 0.196, "highest_NQR_line_MHz": 0.149}, "H12": {"Vzz_1e21_V_per_m2": 2.77, "asymmetry": 0.03, "isotope": "2H", "quadrupole_coupling_size_MHz": 0.192, "highest_NQR_line_MHz": 0.145}, "H13": {"Vzz_1e21_V_per_m2": 2.61, "asymmetry": 0.07, "isotope": "2H", "quadrupole_coupling_size_MHz": 0.181, "highest_NQR_line_MHz": 0.139}, "H14": {"Vzz_1e21_V_per_m2": 2.84, "asymmetry": 0.04, "isotope": "2H", "quadrupole_coupling_size_MHz": 0.196, "highest_NQR_line_MHz": 0.149}, "O1": {"Vzz_1e21_V_per_m2": 15.0, "asymmetry": 0.39, "Vzz_axis": "at 33° to its shortest bond (to C)", "isotope": "17O", "quadrupole_coupling_size_MHz": 9.29, "highest_NQR_line_MHz": 2.71}, "O2": {"Vzz_1e21_V_per_m2": -14.6, "asymmetry": 0.05, "Vzz_axis": "at 90° to its shortest bond (to C)", "isotope": "17O", "quadrupole_coupling_size_MHz": 9.02, "highest_NQR_line_MHz": 2.7}, "O3": {"Vzz_1e21_V_per_m2": 15.2, "asymmetry": 0.31, "Vzz_axis": "at 33° to its shortest bond (to C)", "isotope": "17O", "quadrupole_coupling_size_MHz": 9.43, "highest_NQR_line_MHz": 2.78}, "O4": {"Vzz_1e21_V_per_m2": -15.1, "asymmetry": 0.09, "Vzz_axis": "at 89° to its shortest bond (to C)", "isotope": "17O", "quadrupole_coupling_size_MHz": 9.38, "highest_NQR_line_MHz": 2.81}, "O5": {"Vzz_1e21_V_per_m2": -19.2, "asymmetry": 0.92, "Vzz_axis": "at 89° to its shortest bond (to C)", "isotope": "17O", "quadrupole_coupling_size_MHz": 11.9, "highest_NQR_line_MHz": 3.19}, "O6": {"Vzz_1e21_V_per_m2": -14.5, "asymmetry": 0.03, "Vzz_axis": "at 89° to its shortest bond (to C)", "isotope": "17O", "quadrupole_coupling_size_MHz": 8.98, "highest_NQR_line_MHz": 2.69}, "O7": {"Vzz_1e21_V_per_m2": 14.6, "asymmetry": 0.44, "Vzz_axis": "at 36° to its shortest bond (to C)", "isotope": "17O", "quadrupole_coupling_size_MHz": 9.05, "highest_NQR_line_MHz": 2.62}, "O8": {"Vzz_1e21_V_per_m2": -19.1, "asymmetry": 0.97, "Vzz_axis": "at 89° to its shortest bond (to C)", "isotope": "17O", "quadrupole_coupling_size_MHz": 11.8, "highest_NQR_line_MHz": 3.15}}}, "ground_state": {"method": "r²SCAN+rVV10", "program": "dft", "energy_above_hull_meV_per_atom": 244, "magnetic_order": "none"}, "notes_on_the_results": {"notes": ["By Löwdin's projections, O3's p orbital along the axis of Vzz holds 1.28 electrons, and the two across it 1.70 each on average; O5's p orbital along the axis of Vzz holds 1.87 electrons, and the two across it 1.42 each on average; O8's p orbital along the axis of Vzz holds 1.88 electrons, and the two across it 1.43 each on average. These counts move charge from anions to cations, so they compare only between sites with like neighbours, and to about 0.03 electron. In our tests such counts followed large changes of a gradient, but not always those of about 10%.", "Where the asymmetry is near 1, Vzz's sign and axis say little.", "The remaining notes are on the crystal's structure and ground state.", "Its volume ends 6% smaller than in the measured structure from which it began. The calculation leaves out thermal and zero-point expansion."]}, "run_times": {"this_property": ["r²SCAN+rVV10 single point with electric field gradients (66 atoms, 60 k-points): 26 s on 16 vCPUs (AMD EPYC).", "r²SCAN+rVV10 single point (66 atoms, 60 k-points): 37 s on 16 vCPUs (AMD EPYC).", "Together these used 17 vCPU-minutes."]}}